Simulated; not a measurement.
{"formula": "Sr2Nb5O9", "space_group": "P4/mmm", "property": "electron–phonon coupling and superconductivity", "method": {"name": "An attempt at harmonic phonons and their coupling to the electrons by linear response in r²SCAN, without spin–orbit coupling", "program": "dft", "known_error": "In our tests, several metals that have been made had an imaginary phonon in PBEsol, and of the 48 that didn't, three had one in r²SCAN."}, "values": {"electron_phonon_coupling_lambda": null, "superconducting_temperature_K": null}, "structure": {"cell": {"a": 4.15, "c": 12.038}, "sites": [["Sr", "2g", 0, 0, 0.1697], ["Nb", "1c", 0.5, 0.5, 0], ["Nb", "2e", 0, 0.5, 0.5], ["Nb", "2h", 0.5, 0.5, 0.3353], ["O", "1b", 0, 0, 0.5], ["O", "2f", 0, 0.5, 0], ["O", "2h", 0.5, 0.5, 0.1612], ["O", "4i", 0, 0.5, 0.3226]], "relaxed_in": "r²SCAN", "starting_structure": "a measured one from the Crystallography Open Database"}, "ground_state": {"method": "r²SCAN", "program": "dft", "energy_above_hull_meV_per_atom": 17, "magnetic_order": "none"}, "notes_on_the_results": {"notes": ["No value is given. In r²SCAN it has an imaginary harmonic phonon, of 3.8i meV at q = (0.5, 0.5, 0) in the reciprocal axes of the cell that is given, but the energy's curvature along that mode is only −0.057 eV/Å². That is small enough to be an error of the meshes or the functional. In that phonon, O has 100% of the atoms' mean square displacement. That displacement is 100% in the plane of a and b. Of the mean square motion between O and its nearest neighbours (Nb), nearly all is across the bonds. The run stops at the first phonon past about 2.5i meV, so any that it hadn't reached may be more strongly imaginary. There were 3 runs, in which the phonons' mesh, the k-points and the Fermi surface's mesh stood for supercells of the following widths. At 12, 36 and 96 Å, some phonons came out imaginary between the calculated wavevectors. At 17, 33 and 100 Å, a calculated phonon was imaginary, at 4.2i meV. At 17, 50 and 100 Å, a calculated phonon was imaginary, at 3.8i meV."]}, "run_times": {"this_property": ["r²SCAN single point, 2 runs (16 atoms): 8 s (50 k-points) and 16 s (432 k-points) on 4 vCPUs (AMD EPYC).", "r²SCAN relaxation (16 atoms, 243 k-points, 3 steps): 9 s on 16 vCPUs (AMD EPYC).", "r²SCAN DFPT electron–phonon coupling with its ground state, Boltzmann resistivity and Eliashberg equations, stopped early after an imaginary phonon, 3 runs (16 atoms): from 77 min (128 k-points, 16-point q-mesh) to 3.6 h (432 k-points, 16-point q-mesh) on 60 vCPUs (Intel Xeon), summing to 7.2 h.", "Together these used 434 vCPU-hours."]}}